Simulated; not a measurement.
{"material": "Ruddlesden–Popper Ba₄Zr₃O₁₀, as a (001) film at +2% biaxial strain", "wanted": "its permittivity, soft modes and gap, as a capacitor's dielectric", "series": ["Ruddlesden–Popper Baₙ₊₁ZrₙO₃ₙ₊₁, as a (001) film at +2% biaxial strain: n changes", "Ruddlesden–Popper A₄Zr₃O₁₀, as a (001) film at +2% biaxial strain: A changes", "Ruddlesden–Popper Ba₄M₃O₁₀, as a (001) film at +2% biaxial strain: M changes", "Ruddlesden–Popper Ba₄Zr₃O₁₀, as a (001) film under biaxial strain: the strain changes"], "method": "Plane-wave PAW DFT in VASP 6.6.1 (a patched build, r10 and r13), at 0 K and without spin, in a neutral periodic cell, Ba₈Zr₆O₂₀. It has a cutoff of 600 eV, mostly the GW potentials, a correction for Pulay stress, and 16 k-points, moved a quarter of a step off Γ. The learned potential PET-MAD searched for distortions from 33 shaken starts, and PBEsol relaxed its lowest minimum. Each functional relaxed the atoms and the lattice itself, and went on downhill wherever a vibration at Γ was unstable, alone or with a strain, whose stiffness was taken from the learned potential. So only distortions with this cell's period were tried. The film is a bulk cell with no surfaces, which can stretch and shear out of its plane. Its strain is counted from the stress-free cell's lattice in the same functional, made tetragonal at its own volume, and is positive in tension. Force constants are by central differences: along all 99 directions in PBEsol, and along the soft and polar ones (28 in r²SCAN+rVV10 and 29 in the LDA) in the others, with PBEsol's between the rest. Optical permittivities and Born charges are by perturbation theory, which VASP doesn't have for meta-GGAs. So each permittivity that is labelled r²SCAN+rVV10 has that functional's structure and forces, but PBEsol's optical part and Born charges on that structure. For fields of 1 MV/cm, the atoms are relaxed at fixed strain under the field's forces on their zero-field Born charges, with the symmetry that the field leaves. Gaps are on a finer mesh through Γ. A hybrid's is for the r²SCAN+rVV10 structure, as PBEsol's gap there plus the hybrid's change from it on a coarse mesh. The dielectric-dependent hybrid is PBE0 with its share of exact exchange set to 1 over PBEsol's mean optical permittivity there. In PBEsol the force constants and the relaxations in a field have a real-space grid twice as fine as the structure's, since the force on Zr is sensitive to it.", "definitions": "Permittivities are relative and at fixed strain, for one domain with classical ions at 0 K, and have no part from moving walls, hopping defects or carriers. a, b and c are the conventional axes of the ideal Ruddlesden–Popper structure, as this cell deforms them. Where it shears them, values along a, b and c are along the three perpendicular directions that lie nearest to them. A mean is a third of the trace. A numerical range is for every force constant being 0.1 eV/Å² stiffer or softer, and a permittivity is given as over a value where a direction that carries a dipole is too flat to resolve. The permittivity between two fields is the change in electric displacement over the change in field, each applied to the relaxed cell. An axis's soft mode is the lowest transverse vibration that gives at least a tenth of the ions' permittivity along it, or else the one that gives most. Where several give about a tenth, a slight change in the forces can change which that is. Even with no strain, a film's plane can split equal vibrations, and so their share. A negative frequency is an imaginary one. A polar distortion is one that allows a polarisation which the ions on their ideal sites wouldn't, and may be only a dopant's off-centring. Shifts are from the nearest ideal sites, less the anions' mean shift. Their polarisation has no part from the electrons, and includes that of the atoms that move around a dopant or vacancy, which isn't ferroelectricity. Space groups hold within 0.012 Å, and coordinations are Hoppe's effective ones. A cell's framework is the bonds of the cations on Zr's sites, up to 1.3 times each one's mean length. The cell counts as its phase while it keeps most of the ideal framework's bonds, gains few others, and keeps roughly its shape, so it may be tilted, distorted, or rebuilt around a dopant.", "known_errors": ["Against measurements, where the first method is judged by marks that were set beforehand. In these checks alone, a cell with any polar distortion counts as having a 1/ε of 0, since none of the measured crystals is ferroelectric.", "1/ε of zirconates, hafnates, scandates and like perovskites at room temperature, in r²SCAN+rVV10, PBEsol and the LDA: 22 values are off by a mean 10%, 13% and 11%, or with signs −2.5%, −8% and −2.3% (mark 20%). That passes.", "1/ε between undoped oxides or their axes, in r²SCAN+rVV10, PBEsol and the LDA: 20 changes are off by 23%, 24% and 26% of their mean size (mark 50%); the sign is right in 20, 20 and 20 of 20 (mark 80%). That passes. Scored again afterwards, with each polar cell's own permittivity: 20 changes are off by 24%, 26% and 26% of their mean size; the sign is right in 20, 19 and 20 of 20.", "Anatase's soft mode under strain, with no measurement on strained rutile, in r²SCAN+rVV10, PBEsol and the LDA: 3 changes are off by 113%, 121% and 62% of their mean size (mark 50%); the sign is right in 3, 3 and 3 of 3 (mark 100%). That misses.", "The permittivity in a field has no check against measurements for such oxides.", "Undoped oxides' soft modes at room temperature, in r²SCAN+rVV10, PBEsol and the LDA: 11 values are off by a mean 17%, 27% and 15%, or with signs −14%, −27% and −9% (mark 15%). That misses.", "Lattice constants from rutile to RuO₂, IrO₂ and SnO₂, in r²SCAN+rVV10, PBEsol and the LDA: 6 changes are off by 10%, 17% and 16% of their mean size (mark 20%); the sign is right in 6, 6 and 6 of 6 (mark 100%). That passes.", "Undoped oxides' lattice constants at room temperature, in r²SCAN+rVV10, PBEsol and the LDA: 12 values are off by a mean 0.2%, 0.3% and 1.2%, or with signs −0.2%, −0.3% and −1.2% (mark 0.5%). That passes.", "Undoped oxides' optical permittivity, which for the first method is PBEsol's on its structure, in r²SCAN+rVV10, PBEsol and the LDA: 7 values are off by a mean 15%, 16% and 15%, or with signs 15%, 16% and 15% (mark 10%). That misses.", "Undoped oxides' gaps, mostly optical ones, in HSE06, the dielectric-dependent hybrid, r²SCAN+rVV10, PBEsol and the LDA: 18 values are off by a mean 8%, 6%, 29%, 42% and 40%, or with signs −2.6%, 3.0%, −29%, −42% and −40% (mark 10%); 11 changes are off by 38%, 20%, 38%, 48% and 43% of their mean size (mark 50%); the sign is right in 10, 11, 10, 9 and 10 of 11 (mark 80%). That passes.", "A ferroelectric cell's permittivity is that of one frozen domain. So a dopant or strain that makes it more polar can lower it here, and yet raise it at room temperature, by bringing the Curie point nearer. No such permittivity has a check against measurements.", "A finer k-mesh moved a soft mode's force constant by up to 0.1 eV/Å² in rutile, anatase and SrTiO₃, which is about 3% of a permittivity of 100, and 30% of one of 1,000. Equivalent axes can differ by as much. Four cases were repeated whole on finer meshes, which moved their gaps by under 1%.", "In the first 63 repeats in Quantum ESPRESSO, with other potentials, PBEsol's 1/ε differed by a median 3%. Soft crystals differed more: KTaO₃'s permittivity was about 330 here and 2,500 there, and BaO's 109 and 75.", "The learned potential slightly favours polar forms. Of the first 135 cells that were searched again from another seed, two ended lower, by 1 and 4 meV per formula unit. "], "doubts": ["Some of these results are doubtful; see the notes after them."], "static_permittivity_normal_to_the_film": {"r²SCAN+rVV10": 24.2, "PBEsol": 26.1}, "static_permittivity_along_a_b_c": {"r²SCAN+rVV10": [86.3, 86.3, 24.2], "PBEsol": [140, 140, 26.1]}, "mean_static_permittivity": {"r²SCAN+rVV10": 65.6, "PBEsol": 102}, "principal_static_permittivities": {"r²SCAN+rVV10": [24.2, 80.0, 92.7], "PBEsol": [26.1, 83.3, 196]}, "optical_permittivity_along_a_b_c": {"PBEsol on the r²SCAN+rVV10 structure": [4.71, 4.71, 4.79], "PBEsol": [4.72, 4.72, 4.78]}, "normal to the film": {"static_permittivity's_numerical_range": {"r²SCAN+rVV10": [23.8, 24.6], "PBEsol": [25.6, 26.6]}, "permittivity_between_fields_of_±1_MV_per_cm": {"r²SCAN+rVV10": 24.2, "PBEsol": 26.1}, "polarisation_gained_in_each_field_uC_per_cm2": {"r²SCAN+rVV10": [2.05, 2.05], "PBEsol": [2.22, 2.22]}, "energy_stored_in_each_field_J_per_cm3": {"r²SCAN+rVV10": [1.02, 1.02], "PBEsol": [1.11, 1.11]}}, "its_share_of_the_ions'_permittivity": {"r²SCAN+rVV10": [0.43, 0.43, 0.36], "PBEsol": [0.13, 0.13]}, "the_cell's_lowest_and_highest_optical_vibration_per_cm": {"PBEsol": [20, 746]}, "gap_eV": {"r²SCAN+rVV10": 3.56, "PBEsol": 3.04, "HSE06": 4.56, "dielectric-dependent hybrid": 4.95}, "dielectric-dependent_hybrid's_share_of_exact_exchange": 0.211, "space_group": {"r²SCAN+rVV10": "Cmce", "PBEsol": "Cmce", "LDA": "Cmce"}, "a_b_c_A": {"r²SCAN+rVV10": [4.277, 4.277, 29.81], "PBEsol": [4.266, 4.266, 29.61]}, "angles_deg": {"r²SCAN+rVV10": [90.0, 90.0, 90.0], "PBEsol": [90.0, 90.0, 90.0]}, "volume_per_formula_unit_A3": {"r²SCAN+rVV10": 272.63, "PBEsol": 269.43}, "mean_polar_shift_of_Zr_along_a_b_c_A": {"r²SCAN+rVV10": [0.0, 0.0, 0.0], "PBEsol": [0.0, 0.0, 0.0]}, "mean_angle_at_the_anions_that_join_octahedra_deg": {"r²SCAN+rVV10": 177.1, "PBEsol": 173.2}, "as_a_film": {"normal_along_a_b_c": [0.0, 0.0, 1.0], "mean_stress_in_the_plane_GPa": {"r²SCAN+rVV10": 5.5, "PBEsol": 5.3}, "energy_over_the_stress-free_cell_meV_per_formula_unit": {"r²SCAN+rVV10": 190.8, "PBEsol": 182.1}}, "what_explains_them_in_r²SCAN+rVV10": {"by_element": {"Ba": {"mean_bond_A": 2.928, "shortest_bond_A": 2.606, "coordination": 10.1, "largest_shift_A": 0.04, "mean_PBEsol_born_charge_along_a_b_c_e": [2.62, 2.62, 2.89]}, "Zr": {"mean_bond_A": 2.118, "shortest_bond_A": 2.066, "coordination": 6.0, "largest_shift_A": 0.06, "mean_PBEsol_born_charge_along_a_b_c_e": [5.88, 5.88, 5.88]}, "O": {"largest_shift_A": 0.1, "mean_PBEsol_born_charge_along_a_b_c_e": [-2.81, -2.81, -2.92]}}, "framework's_bonds": {"ideal": 36, "lost": 0, "new": 0}, "valence_edge": {"over_the_mean_potential_at_the_oxygen_cores_eV": 121.62, "elements'_shares": {"O": 0.99}}, "conduction_edge": {"over_the_mean_potential_at_the_oxygen_cores_eV": 125.17, "elements'_shares": {"Zr": 0.89, "Ba": 0.07}}}, "changes": {"from": "Ruddlesden–Popper Ba₄Zr₃O₁₀, as a (001) film at 0% biaxial strain", "1000 over the static permittivity normal to the film": {"r²SCAN+rVV10": 5.0, "PBEsol": 5.4, "methods_agree_on_the_sign": "yes"}, "1000 over the mean static permittivity": {"r²SCAN+rVV10": -10.5, "PBEsol": -12.1, "methods_agree_on_the_sign": "yes"}, "the permittivity between fields of ±1 MV/cm normal to the film": {"r²SCAN+rVV10": -3.3, "PBEsol": -4.1, "methods_agree_on_the_sign": "yes"}, "the gap, in eV": {"r²SCAN+rVV10": -0.16, "PBEsol": -0.16, "HSE06": -0.16, "dielectric-dependent hybrid": -0.15, "methods_agree_on_the_sign": "yes"}}, "r²SCAN+rVV10_structure": {"cell_A": [[4.277, 4.277, 0.0], [4.277, -4.277, 0.0], [-2.138, -2.138, -14.905]], "fractional_positions": {"Ba": "0.2032 0.4961 0.4064; 0.0689 0.5008 0.1378; 0.7032 0.0039 0.4064; 0.2968 0.9961 0.5936; 0.5689 0.9992 0.1378; 0.4311 0.0008 0.8622; 0.7968 0.5039 0.5936; 0.9311 0.4992 0.8622", "Zr": "0.3598 0.4998 0.7195; 0.1402 0.9998 0.2805; 0.8598 0.0002 0.7195; 0.0000 0.0000 0.0000; 0.6402 0.5002 0.2805; 0.5000 0.5000 0.0000", "O": "0.1093 0.2500 0.7185; 0.1124 0.7500 0.7248; 0.2905 0.5134 0.5811; 0.4304 0.4877 0.8607; 0.3876 0.2500 0.2752; 0.6093 0.2500 0.7185; 0.2095 0.0134 0.4189; 0.7905 0.9866 0.5811; 0.0696 0.9877 0.1393; 0.9304 0.0123 0.8607; 0.2516 0.2500 0.0032; 0.3907 0.7500 0.2815; 0.6124 0.7500 0.7248; 0.2484 0.7500 0.9968; 0.8907 0.7500 0.2815; 0.8876 0.2500 0.2752; 0.7095 0.4866 0.4189; 0.5696 0.5123 0.1393; 0.7484 0.7500 0.9968; 0.7516 0.2500 0.0032"}}, "notes_on_the_results": {"doubts": ["In PBEsol and the LDA a vibration is so flat that the space group, and the directions of any tilts or polarisation, aren't settled."]}, "run_times": ["a search with the learned potential PET-MAD, 2 runs (34 atoms): 88 to 108 s each on 16 vCPUs (Intel Xeon).", "PBEsol relaxation in VASP, 5 runs (34 atoms): 372 to 1,091 s each on 32 vCPUs (AMD EPYC, Intel Xeon).", "PBEsol forces on displaced atoms in VASP, 14 runs (34 atoms): 972 to 3,035 s each on 32 vCPUs (AMD EPYC, Intel Xeon).", "r²SCAN+rVV10 relaxation in VASP, 4 runs (34 atoms): 2,056 to 3,082 s each on 32 vCPUs (AMD EPYC).", "PBEsol permittivity and Born charges by perturbation theory in VASP, 3 runs (34 atoms): 1,655 to 3,874 s each on 32 vCPUs (AMD EPYC, Intel Xeon).", "r²SCAN+rVV10 forces on displaced atoms in VASP, 11 runs (34 atoms): 655 to 1,645 s each on 32 vCPUs (AMD EPYC, Intel Xeon).", "r²SCAN+rVV10 relaxation under constant forces in VASP, 2 runs (34 atoms): 671 to 2,910 s each on 32 vCPUs (AMD EPYC, Intel Xeon).", "r²SCAN+rVV10 levels on a fine mesh in VASP (34 atoms): 584 s on 32 vCPUs (AMD EPYC).", "PBEsol relaxation under constant forces in VASP (34 atoms): 325 s on 32 vCPUs (Intel Xeon).", "PBEsol levels on a fine mesh in VASP, 3 runs (34 atoms): 168 to 250 s each on 32 vCPUs (AMD EPYC).", "LDA relaxation in VASP, 3 runs (34 atoms): 674 to 844 s each on 32 vCPUs (AMD EPYC, Intel Xeon).", "LDA forces on displaced atoms in VASP, 5 runs (34 atoms): 386 to 1,185 s each on 32 vCPUs (AMD EPYC).", "LDA permittivity and Born charges by perturbation theory in VASP (34 atoms): 2,277 s on 32 vCPUs (Intel Xeon).", "LDA relaxation under constant forces in VASP (34 atoms): 550 s on 32 vCPUs (AMD EPYC).", "LDA levels on a fine mesh in VASP (34 atoms): 210 s on 32 vCPUs (Intel Xeon).", "HSE06 single point in VASP, 2 runs (34 atoms): 1,171 to 1,466 s each on 32 vCPUs (AMD EPYC, Intel Xeon).", "dielectric-dependent hybrid single point in VASP (34 atoms): 1,399 s on 32 vCPUs (Intel Xeon)."]}